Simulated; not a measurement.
{"material": "amorphous B₅₁Si₄₉ oxynitride with 33% N", "family": "silicate glasses and oxynitrides", "design": {"base": "B", "second": "Si", "second_percent": 49, "third": null, "third_percent": 0, "fourth": null, "fourth_percent": 0, "nitrogen": 33}, "nominal_atomic_percent": {"B": 20.42, "N": 19.79, "O": 40.18, "Si": 19.62}, "method": "One cell of this glass, which learned potentials quenched from the melt and DFT then relaxed. One cell's values scatter about the glass's. Springs kept the hot anions from pairing. So fast a quench leaves more disorder than a real glass has, and the composition may really crystallise or unmix. VASP then calculated the cells in r²SCAN+rVV10 at one k-point, without spin. A cell counts as relaxed if no force is over 0.15 eV/Å. A learned potential proposes how the ions follow a strain or a field, and directions in which it slides are pinned. That can leave one cell's modulus a fifth too high. The moduli are Voigt's averages, an upper bound. Neighbours are counted within 1.32 times the cation's usual distance to its three nearest anions, and their means are over the cations. The mean bond length averages each kind of bond's median. The formation energy is from the elements' crystals and molecules, whose runs had their own cutoff and k-meshes, with no correction. The electrons' responses are plain r²SCAN's. The spectrum is of independent electrons on a finer mesh, with the empty bands raised by HSE06's shift. Tauc's line is fitted where α is 30,000 to 200,000 per cm, and no gap is given where it ends well below the cells' lowest transitions. The index is at 633 nm, from ε∞ in a finite field, with that spectrum's dispersion.", "check_against_measurements": {"summary": "Against measurements on dense films and bulk glasses of oxides and oxynitrides, this method's mean error, and its root-mean-square error in a change, were: density 1% low and 5% (45 cases); Young's modulus 18% low and 21% (29 cases); index 1% high and 3% (34 cases); dielectric constant κ 3% low and 37% (76 cases); Tauc gap 13% low and 23% (31 cases, and 1 with no value). Over amorphous materials of all sorts, they were 1% high and 2% for 50 bond lengths, and 1% high and 13% for 53 coordination numbers. No formation energy or thermal conductivity was compared.", "properties": {"density": {"bar": "met", "least_change_taken_as_resolved": "12%"}, "Young's modulus": {"bar": "missed, with an error in a change of 21% (23% among films), against a bar of 11% and 64% for predicting no change", "least_change_taken_as_resolved": "26%"}, "refractive index": {"bar": "missed, with an error in a change of 4.1% among films, against a bar of 3.5% and 19% for predicting no change", "least_change_taken_as_resolved": "7%"}, "dielectric constant κ": {"bar": "missed, with an error in a change of 37% (45% among films), against a bar of 15% and 90% for predicting no change", "least_change_taken_as_resolved": "57%"}, "Tauc gap": {"bar": "missed, with an error in a change of 23%, against a bar of 9% and 39% for predicting no change", "least_change_taken_as_resolved": "26%"}, "mean bond length": {"bar": "missed, with an error in a change of 2.7% among films, against a bar of 2% and 22% for predicting no change", "least_change_taken_as_resolved": "4%"}, "mean coordination number": {"bar": "missed, with an error in a change of 13% (15% among films), against a bar of 10% and 69% for predicting no change", "least_change_taken_as_resolved": "17%"}}}, "caution": "Some of these results are doubtful; see the notes after them.", "atoms_in_the_cell": {"B": 20, "N": 20, "O": 40, "Si": 20}, "density_g_per_cm3": 2.228, "youngs_modulus_gpa": 93.892, "mean_coordination": 3.475, "mean_bond_length_angstrom": 1.558, "formation_energy_ev_per_atom": -2.083, "static_dielectric_constant": 4.643, "refractive_index": 1.624, "tauc_gap_ev": 5.215, "bulk_modulus_gpa": 62.242, "shear_modulus_gpa": 37.599, "electronic_dielectric_constant": 2.589, "hse06_gap_between_levels_at_gamma_ev": 4.762, "failures": [], "structure_from_the_learned_potential": {"cubic_cell_side_angstrom": 10.846, "positions_angstrom": {"B": [[2.157, 9.657, 2.212], [1.738, 8.486, 3.931], [8.477, 10.175, 8.491], [10.304, 3.577, 10.685], [3.828, 4.556, 2.472], [7.336, 10.704, 10.639], [5.734, 4.07, 4.837], [1.004, 6.477, 5.054], [1.514, 1.676, 3.481], [6.459, 6.887, 6.893], [5.191, 4.169, 0.548], [3.11, 0.868, 1.666], [5.261, 9.267, 0.397], [1.278, 8.999, 6.089], [4.012, 4.611, 6.576], [10.459, 2.379, 2.232], [8.194, 4.446, 4.168], [3.604, 10.249, 5.781], [10.121, 5.916, 3.381], [5.483, 2.748, 2.815]], "N": [[2.231, 1.742, 4.715], [4.927, 3.754, 1.949], [5.121, 2.883, 4.277], [2.2, 10.052, 5.911], [1.185, 1.019, 7.687], [0.076, 1.907, 3.41], [8.201, 0.826, 0.397], [4.541, 9.544, 9.976], [0.18, 9.312, 6.95], [9.968, 2.699, 1.089], [10.266, 4.927, 10.567], [0.718, 6.008, 3.671], [6.357, 10.225, 0.774], [9.104, 5.548, 4.444], [3.465, 5.797, 1.891], [7.273, 10.386, 9.258], [3.508, 7.027, 9.989], [10.606, 2.346, 9.783], [1.311, 7.888, 5.168], [1.446, 9.47, 9.457]], "O": [[8.148, 0.028, 2.988], [2.156, 1.673, 2.256], [6.285, 1.746, 2.361], [0.991, 5.615, 6.103], [6.864, 10.456, 5.204], [10.691, 10.697, 0.468], [10.805, 3.07, 5.737], [6.484, 7.895, 5.955], [2.616, 2.412, 9.502], [5.525, 9.882, 7.426], [3.602, 5.392, 7.605], [9.135, 1.0, 5.291], [5.024, 8.088, 1.087], [5.16, 4.837, 5.849], [4.999, 3.34, 10.336], [10.313, 7.915, 0.071], [7.369, 5.892, 6.753], [8.376, 9.485, 7.323], [3.276, 8.144, 7.873], [2.578, 7.785, 3.102], [9.205, 9.306, 4.848], [9.569, 4.79, 7.085], [3.012, 4.102, 3.517], [6.858, 4.623, 4.287], [4.982, 1.14, 9.042], [4.484, 9.426, 5.181], [9.775, 10.586, 8.903], [3.285, 10.44, 2.126], [1.711, 9.041, 1.09], [1.079, 3.783, 7.961], [5.458, 5.489, 0.279], [3.236, 3.561, 6.176], [1.379, 9.689, 3.38], [3.844, 0.684, 6.33], [9.543, 7.275, 6.449], [9.649, 6.137, 2.111], [1.175, 6.42, 1.076], [5.641, 6.902, 7.991], [8.676, 3.17, 3.99], [3.842, 1.288, 0.627]], "Si": [[4.083, 2.027, 10.058], [8.32, 10.628, 4.562], [10.463, 6.29, 0.643], [1.944, 6.405, 2.465], [7.19, 0.538, 1.79], [2.179, 0.873, 6.265], [5.912, 9.403, 5.955], [0.223, 4.329, 6.737], [8.852, 5.885, 6.131], [3.429, 2.982, 4.657], [9.528, 8.846, 6.368], [5.557, 10.463, 8.899], [4.063, 6.758, 8.348], [4.342, 6.647, 0.615], [9.853, 2.318, 4.712], [3.073, 8.68, 9.441], [0.478, 9.223, 0.059], [1.147, 2.392, 8.778], [0.493, 10.334, 8.25], [9.846, 1.21, 0.048]]}}, "structure_relaxed_by_dft": {"cubic_cell_side_angstrom": 10.816, "positions_angstrom": {"B": [[2.176, 9.64, 2.209], [1.741, 8.461, 3.929], [8.443, 10.159, 8.466], [10.274, 3.582, 10.648], [3.834, 4.549, 2.459], [7.304, 10.688, 10.598], [5.709, 4.064, 4.828], [1.003, 6.458, 5.046], [1.499, 1.66, 3.459], [6.42, 6.839, 6.874], [5.198, 4.166, 0.542], [3.118, 0.876, 1.654], [5.235, 9.256, 0.405], [1.272, 8.975, 6.078], [3.984, 4.59, 6.57], [10.408, 2.355, 2.232], [8.162, 4.444, 4.15], [3.586, 10.223, 5.754], [10.096, 5.894, 3.376], [5.486, 2.744, 2.806]], "N": [[2.218, 1.738, 4.684], [4.935, 3.751, 1.94], [5.112, 2.875, 4.263], [2.181, 10.037, 5.893], [1.186, 1.027, 7.676], [0.057, 1.869, 3.401], [8.183, 0.828, 0.385], [4.527, 9.523, 9.944], [0.177, 9.29, 6.942], [9.92, 2.7, 1.093], [10.233, 4.927, 10.502], [0.719, 5.993, 3.666], [6.332, 10.209, 0.777], [9.077, 5.535, 4.434], [3.461, 5.781, 1.881], [7.241, 10.362, 9.224], [3.492, 7.021, 9.966], [10.588, 2.343, 9.764], [1.307, 7.867, 5.162], [1.435, 9.455, 9.44]], "O": [[8.172, 0.022, 2.964], [2.141, 1.666, 2.23], [6.296, 1.745, 2.362], [0.986, 5.594, 6.094], [6.841, 10.395, 5.152], [10.675, 10.679, 0.498], [10.779, 3.049, 5.725], [6.437, 7.84, 5.923], [2.621, 2.423, 9.484], [5.504, 9.845, 7.383], [3.561, 5.37, 7.595], [9.103, 0.981, 5.295], [4.992, 8.079, 1.097], [5.133, 4.826, 5.848], [5.021, 3.335, 10.297], [10.286, 7.903, 0.092], [7.338, 5.852, 6.745], [8.35, 9.471, 7.296], [3.244, 8.128, 7.843], [2.586, 7.75, 3.113], [9.191, 9.25, 4.828], [9.533, 4.751, 7.077], [3.001, 4.094, 3.498], [6.827, 4.628, 4.27], [4.962, 1.141, 8.988], [4.454, 9.394, 5.14], [9.738, 10.58, 8.894], [3.307, 10.419, 2.126], [1.737, 9.018, 1.087], [1.09, 3.783, 7.947], [5.452, 5.492, 0.274], [3.215, 3.536, 6.157], [1.386, 9.664, 3.366], [3.835, 0.695, 6.305], [9.52, 7.239, 6.469], [9.625, 6.112, 2.105], [1.176, 6.387, 1.073], [5.603, 6.876, 7.974], [8.642, 3.16, 3.987], [3.859, 1.3, 0.623]], "Si": [[4.091, 2.036, 10.02], [8.31, 10.576, 4.541], [10.431, 6.268, 0.634], [1.944, 6.379, 2.463], [7.186, 0.533, 1.784], [2.166, 0.887, 6.244], [5.882, 9.354, 5.913], [0.223, 4.312, 6.727], [8.823, 5.857, 6.129], [3.42, 2.967, 4.632], [9.505, 8.808, 6.36], [5.533, 10.431, 8.855], [4.025, 6.738, 8.329], [4.33, 6.638, 0.616], [9.817, 2.3, 4.704], [3.057, 8.668, 9.417], [0.484, 9.204, 0.076], [1.153, 2.396, 8.762], [0.487, 10.318, 8.235], [9.823, 1.207, 0.044]]}}, "notes_on_the_results": {"known_limit": "Over the 6 cells of amorphous B₅₁Si₄₉ oxynitride with 33% N, 11 of the 123 B atoms have only two neighbours. The learned potential's fast quench often leaves such atoms, so boron's coordination here, and the properties that depend on it, needn't be a real glass's."}, "run_times": ["melt and quench on the learned potential PET-MAD-S 1.6 (with VASP's single points, to correct its pressure), 6 runs (100 to 102 atoms): 3,668 to 6,887 s each on 4 vCPUs (AMD EPYC, Intel Xeon).", "r²SCAN+rVV10 relaxation in VASP, 6 runs (100 to 102 atoms): 290 to 576 s each on 16 vCPUs (AMD EPYC, Intel Xeon).", "r²SCAN response to a field in VASP, 4 runs (100 atoms): 510 to 1,292 s each on 16 vCPUs (AMD EPYC, Intel Xeon).", "r²SCAN+rVV10 force constants in VASP, 4 runs (100 atoms): 363 to 651 s each on 16 vCPUs (AMD EPYC, Intel Xeon).", "r²SCAN+rVV10 elastic constants in VASP, 6 runs (100 to 102 atoms): 496 to 1,005 s each on 16 vCPUs (AMD EPYC, Intel Xeon).", "HSE06 levels in VASP, 4 runs (100 atoms): 116 to 142 s each on 16 vCPUs (AMD EPYC, Intel Xeon).", "r²SCAN optical spectrum in VASP, 4 runs (100 atoms): 413 to 618 s each on 16 vCPUs (AMD EPYC, Intel Xeon).", "r²SCAN response to a field in VASP (again, by damped steps, as the Born charges had missed their sum rule) (100 atoms): 1,024 s on 16 vCPUs (Intel Xeon)."]}